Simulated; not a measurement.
{"formula": "Pr2Ni5B4", "space_group": "C2/m", "property": "Bader charges", "method": {"name": "r²SCAN, with Bader's analysis of the density", "program": "our DFT code", "known_error": "In our tests on ten compounds of lanthanides with 4f in the core, our DFT code's charge on the lanthanide was 0.03 to 0.08 e higher than VASP's, and no other element's differed by more."}, "notes": ["Sites are numbered by element in the order of the structure's list, and are given only where an element's atoms differ by 0.05 e or more.", "A Bader charge is not an oxidation state: in a salt it's usually smaller, and in an alloy it also counts how the atoms share the space.", "Our own script averages the atoms' charges, and gives any maximum of the density on a bond between two like atoms of a non-metal or metalloid to those atoms.", "Electrons between the atoms, as in an electride, count as an atom's unless the density has a maximum there.", "The remaining notes are on the crystal's structure and ground state.", "Pr is calculated as trivalent, with its 4f electrons held in the core, so their moment and levels are left out. Its PAW file is pslibrary's, regenerated with an added f projector that was set by agreement with VASP."], "structure": {"cell": {"a": 9.751, "b": 5.1, "c": 6.774, "beta": 125.49}, "sites": [["Pr", "4i", 0.2743, 0, 0.8518], ["Ni", "2a", 0, 0, 0], ["Ni", "8j", 0.0763, 0.253, 0.3734], ["B", "4i", 0.2207, 0, 0.3403], ["B", "4i", 0.4017, 0, 0.3619]], "relaxed_in": "r²SCAN", "starting_structure": "a calculated one from the Materials Project"}, "values": {"mean_charges_e": {"Pr": 1.55, "Ni": -0.22, "B": -0.5}, "charges_of_unlike_sites_e": {"Ni1": -0.37, "Ni2": -0.19, "B1": -0.41, "B2": -0.58}, "mean_basin_volumes_Å3": {"Pr": 18.6, "Ni": 12.9, "B": 8.8}}, "ground_state": {"method": "r²SCAN", "program": "our DFT code", "energy_above_hull_meV_per_atom": 0, "magnetic_order_without_4f_moments": "none"}, "run_times": {"this_property": ["Our DFT code, r²SCAN single point with Bader charges (11 atoms, 672 k-points): 26 s on 16 vCPUs (AMD EPYC)."]}}